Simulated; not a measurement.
{"material": "amorphous Si₇₅Al₁₆Ge₉ oxide", "family": "silicate glasses and oxynitrides", "design": {"base": "Si", "second": "Ge", "second_percent": 9, "third": "Al", "third_percent": 16, "fourth": null, "fourth_percent": 0, "nitrogen": 0}, "nominal_atomic_percent": {"Al": 5.48, "Ge": 3.08, "O": 65.75, "Si": 25.68}, "method": "One cell of this glass, which learned potentials quenched from the melt and DFT then relaxed. One cell's values scatter about the glass's. Springs kept the hot anions from pairing. So fast a quench leaves more disorder than a real glass has, and the composition may really crystallise or unmix. VASP then calculated the cells in r²SCAN+rVV10 at one k-point, without spin. A cell counts as relaxed if no force is over 0.15 eV/Å. A learned potential proposes how the ions follow a strain or a field, and directions in which it slides are pinned. That can leave one cell's modulus a fifth too high. The moduli are Voigt's averages, an upper bound. Neighbours are counted within 1.32 times the cation's usual distance to its three nearest anions, and their means are over the cations. The mean bond length averages each kind of bond's median. The formation energy is from the elements' crystals and molecules, whose runs had their own cutoff and k-meshes, with no correction. The electrons' responses are plain r²SCAN's. The spectrum is of independent electrons on a finer mesh, with the empty bands raised by HSE06's shift. Tauc's line is fitted where α is 30,000 to 200,000 per cm, and no gap is given where it ends well below the cells' lowest transitions. The index is at 633 nm, from ε∞ in a finite field, with that spectrum's dispersion.", "check_against_measurements": {"summary": "Against measurements on dense films and bulk glasses of oxides and oxynitrides, this method's mean error, and its root-mean-square error in a change, were: density 1% low and 5% (45 cases); Young's modulus 18% low and 21% (29 cases); index 1% high and 3% (34 cases); dielectric constant κ 3% low and 37% (76 cases); Tauc gap 13% low and 23% (31 cases, and 1 with no value). Over amorphous materials of all sorts, they were 1% high and 2% for 50 bond lengths, and 1% high and 13% for 53 coordination numbers. No formation energy or thermal conductivity was compared.", "properties": {"density": {"bar": "met", "least_change_taken_as_resolved": "12%"}, "Young's modulus": {"bar": "missed, with an error in a change of 21% (23% among films), against a bar of 11% and 64% for predicting no change", "least_change_taken_as_resolved": "26%"}, "refractive index": {"bar": "missed, with an error in a change of 4.1% among films, against a bar of 3.5% and 19% for predicting no change", "least_change_taken_as_resolved": "7%"}, "dielectric constant κ": {"bar": "missed, with an error in a change of 37% (45% among films), against a bar of 15% and 90% for predicting no change", "least_change_taken_as_resolved": "57%"}, "Tauc gap": {"bar": "missed, with an error in a change of 23%, against a bar of 9% and 39% for predicting no change", "least_change_taken_as_resolved": "26%"}, "mean bond length": {"bar": "missed, with an error in a change of 2.7% among films, against a bar of 2% and 22% for predicting no change", "least_change_taken_as_resolved": "4%"}, "mean coordination number": {"bar": "missed, with an error in a change of 13% (15% among films), against a bar of 10% and 69% for predicting no change", "least_change_taken_as_resolved": "17%"}}}, "atoms_in_the_cell": {"Al": 6, "Ge": 3, "O": 67, "Si": 26}, "density_g_per_cm3": 2.384, "youngs_modulus_gpa": 55.487, "mean_coordination": 3.971, "mean_bond_length_angstrom": 1.647, "formation_energy_ev_per_atom": -2.869, "static_dielectric_constant": 4.142, "refractive_index": 1.488, "tauc_gap_ev": 6.606, "bulk_modulus_gpa": 36.94, "shear_modulus_gpa": 22.201, "electronic_dielectric_constant": 2.191, "hse06_gap_between_levels_at_gamma_ev": 5.837, "failures": [], "structure_from_the_learned_potential": {"cubic_cell_side_angstrom": 11.529, "positions_angstrom": {"Al": [[3.605, 5.686, 9.868], [7.825, 2.686, 7.634], [2.802, 5.454, 0.968], [1.222, 2.062, 0.641], [5.855, 4.145, 5.642], [8.516, 8.829, 6.694]], "Ge": [[9.765, 0.897, 0.037], [0.952, 8.825, 9.065], [8.155, 7.467, 0.149]], "O": [[9.402, 9.408, 2.744], [3.729, 7.125, 8.978], [11.105, 5.018, 6.358], [9.496, 1.958, 5.077], [4.053, 4.359, 8.952], [6.873, 4.448, 1.845], [7.779, 0.949, 7.621], [10.19, 1.979, 2.656], [0.442, 4.142, 8.629], [2.205, 1.876, 6.563], [4.376, 3.347, 6.462], [0.907, 8.621, 7.32], [11.109, 5.088, 10.811], [9.363, 3.499, 7.848], [7.284, 9.952, 6.741], [10.764, 8.706, 5.005], [2.894, 11.093, 7.573], [1.402, 2.797, 10.615], [11.338, 3.736, 4.191], [8.285, 6.774, 1.72], [6.92, 9.934, 2.473], [2.03, 4.283, 5.588], [9.498, 4.539, 2.107], [3.082, 4.064, 1.891], [5.51, 7.777, 1.723], [8.824, 11.486, 1.142], [2.215, 6.701, 1.962], [0.267, 3.365, 1.315], [0.118, 8.039, 2.633], [0.142, 0.643, 0.006], [3.228, 2.448, 4.095], [4.792, 9.498, 8.405], [0.845, 6.143, 4.251], [0.431, 7.35, 9.799], [2.499, 1.545, 1.67], [6.658, 6.918, 10.989], [2.313, 8.3, 4.108], [4.53, 9.558, 3.379], [6.187, 5.792, 5.951], [7.434, 2.401, 3.31], [6.243, 3.129, 8.282], [7.287, 0.495, 5.106], [5.337, 0.044, 6.816], [2.48, 10.935, 4.384], [7.944, 5.641, 3.99], [9.977, 9.385, 7.346], [1.109, 0.88, 8.86], [2.484, 9.298, 9.703], [4.258, 6.097, 0.027], [9.505, 7.221, 10.686], [0.082, 10.58, 3.375], [10.063, 5.939, 8.532], [7.286, 3.049, 5.881], [6.432, 7.842, 4.15], [8.18, 9.186, 0.321], [9.436, 2.572, 0.299], [4.685, 8.653, 10.915], [0.357, 10.808, 6.002], [5.438, 4.013, 4.0], [11.518, 10.136, 9.695], [0.55, 1.332, 4.453], [3.966, 9.402, 5.908], [8.265, 7.346, 5.973], [9.956, 0.632, 9.834], [2.12, 5.223, 10.76], [5.036, 2.36, 2.087], [3.749, 1.825, 8.612]], "Si": [[2.927, 2.954, 5.588], [0.572, 4.822, 5.109], [11.288, 9.36, 6.426], [1.422, 7.25, 3.221], [0.919, 11.306, 4.558], [6.163, 3.296, 2.775], [5.277, 7.389, 0.19], [10.788, 2.232, 4.135], [3.313, 9.529, 4.433], [10.573, 4.562, 7.817], [0.862, 4.232, 10.215], [2.466, 1.064, 7.948], [4.288, 10.385, 7.15], [10.651, 6.406, 9.959], [6.966, 11.512, 6.638], [3.442, 2.599, 2.447], [4.652, 3.12, 8.193], [7.17, 6.664, 5.023], [7.895, 1.949, 4.782], [8.127, 5.33, 2.417], [5.874, 8.778, 2.961], [10.239, 3.225, 1.589], [8.337, 10.021, 1.694], [0.028, 0.199, 9.844], [3.944, 8.631, 9.467], [10.833, 9.165, 3.428]]}}, "structure_relaxed_by_dft": {"cubic_cell_side_angstrom": 11.498, "positions_angstrom": {"Al": [[3.586, 5.677, 9.838], [7.802, 2.678, 7.612], [2.798, 5.429, 0.962], [1.223, 2.041, 0.64], [5.835, 4.124, 5.632], [8.495, 8.788, 6.713]], "Ge": [[9.713, 0.914, 0.035], [0.955, 8.805, 9.051], [8.145, 7.457, 0.15]], "O": [[9.372, 9.407, 2.738], [3.699, 7.126, 8.965], [11.083, 5.02, 6.339], [9.478, 1.942, 5.056], [4.024, 4.357, 8.909], [6.858, 4.449, 1.831], [7.761, 0.944, 7.592], [10.179, 1.971, 2.628], [0.44, 4.121, 8.603], [2.179, 1.871, 6.542], [4.358, 3.324, 6.441], [0.919, 8.59, 7.302], [11.079, 5.057, 10.787], [9.331, 3.498, 7.822], [7.263, 9.91, 6.732], [10.747, 8.682, 4.985], [2.872, 11.055, 7.543], [1.413, 2.766, 10.58], [11.303, 3.736, 4.169], [8.268, 6.777, 1.73], [6.889, 9.913, 2.473], [2.03, 4.276, 5.556], [9.484, 4.54, 2.112], [3.081, 4.041, 1.885], [5.515, 7.729, 1.734], [8.765, 11.485, 1.145], [2.223, 6.686, 1.947], [0.282, 3.366, 1.294], [0.104, 8.015, 2.597], [0.118, 0.646, 0.003], [3.233, 2.42, 4.085], [4.786, 9.494, 8.402], [0.84, 6.139, 4.229], [0.463, 7.315, 9.782], [2.487, 1.514, 1.677], [6.65, 6.9, 10.955], [2.281, 8.297, 4.092], [4.51, 9.518, 3.363], [6.155, 5.771, 5.951], [7.429, 2.397, 3.289], [6.217, 3.112, 8.255], [7.271, 0.478, 5.079], [5.316, 0.048, 6.784], [2.495, 10.922, 4.39], [7.923, 5.617, 3.996], [9.959, 9.361, 7.337], [1.068, 0.867, 8.814], [2.477, 9.309, 9.698], [4.25, 6.072, 0.022], [9.506, 7.22, 10.67], [0.103, 10.552, 3.36], [10.045, 5.936, 8.512], [7.264, 3.031, 5.862], [6.426, 7.824, 4.162], [8.156, 9.178, 0.318], [9.402, 2.598, 0.285], [4.678, 8.634, 10.907], [0.36, 10.784, 5.99], [5.431, 3.997, 3.988], [11.461, 10.097, 9.681], [0.563, 1.339, 4.432], [3.961, 9.354, 5.899], [8.262, 7.306, 5.984], [9.896, 0.642, 9.795], [2.116, 5.195, 10.737], [5.033, 2.343, 2.069], [3.716, 1.814, 8.595]], "Si": [[2.915, 2.939, 5.568], [0.57, 4.821, 5.085], [11.265, 9.332, 6.408], [1.413, 7.24, 3.195], [0.93, 11.283, 4.548], [6.155, 3.288, 2.756], [5.27, 7.361, 0.199], [10.765, 2.228, 4.113], [3.304, 9.503, 4.427], [10.546, 4.558, 7.792], [0.863, 4.202, 10.189], [2.434, 1.052, 7.923], [4.273, 10.354, 7.131], [10.64, 6.388, 9.942], [6.946, 11.47, 6.614], [3.439, 2.573, 2.44], [4.625, 3.103, 8.172], [7.154, 6.64, 5.035], [7.878, 1.935, 4.762], [8.111, 5.328, 2.42], [5.862, 8.745, 2.964], [10.22, 3.232, 1.574], [8.301, 10.013, 1.692], [11.493, 0.193, 9.811], [3.931, 8.63, 9.461], [10.806, 9.146, 3.408]]}}, "run_times": ["melt and quench on the learned potential PET-MAD-S 1.6 (with VASP's single points, to correct its pressure), 6 runs (100 to 102 atoms): 4,518 to 6,684 s each on 4 vCPUs (AMD EPYC, Intel Xeon).", "r²SCAN+rVV10 relaxation in VASP, 6 runs (100 to 102 atoms): 471 to 1,527 s each on 16 vCPUs (AMD EPYC, Intel Xeon).", "r²SCAN response to a field in VASP, 4 runs (100 to 102 atoms): 878 to 2,119 s each on 16 vCPUs (AMD EPYC, Intel Xeon).", "r²SCAN+rVV10 force constants in VASP, 4 runs (100 to 102 atoms): 1,044 to 1,245 s each on 16 vCPUs (AMD EPYC, Intel Xeon).", "r²SCAN+rVV10 elastic constants in VASP, 6 runs (100 to 102 atoms): 1,814 to 2,762 s each on 16 vCPUs (AMD EPYC, Intel Xeon).", "HSE06 levels in VASP, 4 runs (100 to 102 atoms): 152 to 228 s each on 16 vCPUs (AMD EPYC, Intel Xeon).", "r²SCAN optical spectrum in VASP, 4 runs (100 to 102 atoms): 567 to 1,189 s each on 16 vCPUs (AMD EPYC, Intel Xeon).", "r²SCAN response to a field in VASP (again, by damped steps, as the Born charges had missed their sum rule), 3 runs (100 to 102 atoms): 1,461 to 2,928 s each on 16 vCPUs (AMD EPYC, Intel Xeon)."]}